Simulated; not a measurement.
{"formula": "HfAgAu", "space_group": "P4/mmm", "property": "electric field gradients and quadrupole couplings", "method": {"name": "r²SCAN", "program": "dft", "known_error": "These runs use the DFT code's usual PAW data, as the ground state did."}, "notes": ["The gradients are for atoms at rest. Vzz is the tensor's principal value of largest size. A coupling is the size of eQVzz/h, for the isotope's tabulated quadrupole moment Q (Stone, IAEA, INDC(NDS)-0833, 2021). A site's number counts its element's sites in the structure's order.", "Spin–orbit coupling is left out, which can move the gradients at and beside Hf and Au. In our tests it moved some heavy elements' by next to nothing, and Bi's in Bi₂Se₃ by over half."], "caution": "Some of these results are doubtful; see the notes after them.", "values": {"sites": {"Hf1": {"Vzz_1e21_V_per_m2": 3.86, "asymmetry": 0.0, "isotope": "177Hf", "quadrupole_coupling_size_MHz": 315, "highest_NQR_line_MHz": 67.5}, "Hf2": {"Vzz_1e21_V_per_m2": 1.23, "asymmetry": 0.0, "isotope": "177Hf", "quadrupole_coupling_size_MHz": 99.9, "highest_NQR_line_MHz": 21.4}, "Ag": {"Vzz_1e21_V_per_m2": -1.19, "asymmetry": 0.0}, "Au": {"Vzz_1e21_V_per_m2": -2.83, "asymmetry": 0.0, "Vzz_axis": "along c (along its bonds to Au and Hf)", "isotope": "197Au", "quadrupole_coupling_size_MHz": 37.5, "highest_NQR_line_MHz": 18.7}}}, "structure": {"cell": {"a": 3.535, "c": 8.809}, "sites": [["Hf", "1a", 0, 0, 0], ["Hf", "1d", 0.5, 0.5, 0.5], ["Ag", "2g", 0, 0, 0.331], ["Au", "2h", 0.5, 0.5, 0.1695]], "relaxed_in": "r²SCAN", "starting_structure": "a calculated one from the Open Quantum Materials Database"}, "ground_state": {"method": "r²SCAN", "program": "dft", "energy_above_hull_meV_per_atom": 82, "magnetic_order": "ferrimagnetic", "kind_of_order_is_decided_in_this_method": false}, "notes_on_the_results": {"notes": ["The gradient at Au is less sure than the known error says. Those of linear gold(I) were 11 to 38% too small, and those of square-planar gold(III) up to 1.9 mm/s off, most of all where the measured one is near zero.", "At Hf1, Hf2 and Ag, a coarser mesh of k-points may change the gradient by up to a quarter, or by 0.04 × 10²¹ V/m² where it is small.", "The gradients are those of the magnetic state, whose order, uneven filling of the orbitals or slight distortion can give a site a gradient or an asymmetry that the structure's symmetry forbids. Where it makes a site's atoms differ, the largest is given. Vzz runs from +0.97 to +1.23 at Hf2. An NQR line leaves out the hyperfine field of that order, which would split it.", "The remaining notes are on the crystal's structure and ground state.", "The magnetic order is undecided, since the lowest states are too close to rank with confidence. DFT often gives a metal weak moments that the real one lacks, so this one's may not be real."]}, "run_times": {"this_property": ["r²SCAN single point with electric field gradients (12 atoms, 900 k-points, spin-polarised): 3.0 min on 16 vCPUs (Intel Xeon).", "r²SCAN single point with electric field gradients on a coarser k-mesh as a check (12 atoms, 392 k-points, spin-polarised): 5.6 min on 4 vCPUs (Intel Xeon).", "Together these used 71 vCPU-minutes."]}}